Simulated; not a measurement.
{"formula": "SrVTeO6", "space_group": "P312", "property": "piezoelectric response", "method": {"name": "r²SCAN, from the Berry phases and stresses of strained cells, the Born charges and the vibrations at Γ, at 0 K, with those charges from Berry phases, and with the electronic permittivity in HSE06, in its magnetic order and averaged over that order's domains", "program": "dft", "known_error": "In our tests of r²SCAN on three crystals like wurtzite, d₃₃ was 2 to 20% from the measured one, and a soft crystal's coefficients, or those whose electrons' and atoms' parts largely cancel, can be much further off; none of those tests was on a magnet."}, "notes": ["Perturbation theory here doesn't take r²SCAN with spin, so the electronic permittivity, on which k² and g rest in part, is HSE06's. In our tests HSE06's electronic permittivity was 5% below the measured one in MnO, and 7 to 25% below PBEsol+U's in four oxides.", "The coefficients are the independent ones of one structural domain, in Voigt's notation, with x along a and y in the plane of a and b. e is for a held strain, and d for a free crystal. Both change sign in the inverted crystal.", "The values leave out spin–orbit coupling.", "The remaining notes are on the crystal's structure and ground state.", "r²SCAN can choose the wrong magnetic order, or give one to a crystal that really has none."], "caution": "The crystal's structure or ground state is in some doubt; see the notes after the results.", "values": {"largest_longitudinal_e_C_per_m2": 0.18, "largest_longitudinal_d_pC_per_N": 2.4, "largest_shear_d_pC_per_N": 5.5, "size_of_hydrostatic_d_pC_per_N": 0.0, "largest_longitudinal_g_mV_m_per_N": 18.8, "largest_thickness_coupling_k2_percent": 0.1, "largest_shear_thickness_coupling_k2_percent": 0.7, "largest_clamped_film_e31f_C_per_m2": 0.3, "largest_harvesting_figure_GPa": 0.73, "e_C_per_m2": {"e14": 0.06, "e22": 0.18}, "d_pC_per_N": {"d14": 4.2, "d22": 2.4}, "elastic_constants_GPa": {"C11": 235, "C12": 122, "C13": 52.0, "C33": 111, "C44": 37.9, "C15": -20.0}}, "structure": {"cell": {"a": 5.165, "c": 5.351}, "sites": [["Sr", "1a", 0, 0, 0], ["V", "1d", "1/3", "2/3", 0.5], ["Te", "1f", "2/3", "1/3", 0.5], ["O", "6l", 0.388, 0.0004, 0.7026]], "relaxed_in": "r²SCAN", "starting_structure": "a calculated one, made by putting other elements into a structure from the Materials Project or the Crystallography Open Database and relaxing it with the learned potential PET-OMat"}, "ground_state": {"method": "r²SCAN", "program": "dft", "energy_above_hull_meV_per_atom": 22, "magnetic_order": "antiferromagnetic"}, "notes_on_the_results": {"notes": ["The longitudinal e is largest in size along the lattice's [1 −1 0], at +0.18 C/m². Of that, +0.01 comes from the electrons with the atoms held, and +0.17 from the atoms' shifts, to which the vibration at 336 cm⁻¹ (67% O and 29% V, by kinetic energy) gives +0.31.", "A plate's most nearly longitudinal thickness vibration has a coupling k² of up to 0.1%, with the plate's normal along the lattice's [1 −1 0]. Along it, the static permittivity with the cell held is 14.1, and the stiffness against stretching is 235 GPa. A shear thickness vibration's k² is up to 0.7%, with the normal along (x, y, z) = (−0.87, 0.00, 0.50). Its motion is along (x, y, z) = (0.00, 1.00, 0.00), with an e of 0.16 C/m² in size and a stiffness at zero field of 34.6 GPa. The static permittivity along that normal is 12.4.", "In a film that its substrate holds in the plane, the transverse coefficient e₃₁,f, which is the charge on its faces for a stretch in the plane, is up to 0.30 C/m² in size, with the film's normal along the lattice's [1 −1 0]. With that normal, e₃₁,f is −0.30 C/m² for a stretch along (x, y, z) = (0.48, 0.83, −0.29), against −0.02 for one across that. Of the −0.30, −0.05 comes from the electrons with the atoms held, and −0.25 from the atoms' shifts, to which the vibration at 569 cm⁻¹ (93% O, by kinetic energy) gives −0.52. The harvesting figure e₃₁,f²/ε is up to 0.73 GPa, with the normal along the lattice's [1 −1 0], where the film's relative permittivity is 14.1.", "In size, the largest longitudinal d is 2.4 pC/N, along the lattice's [1 −1 0]. The largest voltage coefficient g of a plate with electrodes on its faces, which is d over the free crystal's permittivity, both along its normal, is 18.8 mV m/N, along the lattice's [1 −1 0]. The largest shear coefficient of any cut is 5.5 pC/N in size, with the field along (x, y, z) = (−0.94, 0.00, 0.35), and the shear in a plane that contains the field. The crystal isn't polar, so an equal pressure on all sides gives no polarisation.", "For comparison, the crystal was relaxed again and calculated wholly in PBEsol, with a U of 2.4 eV on V. Its volume there is 0.4% smaller. Its gap on the k-mesh is then 1.34 eV. That gives a largest longitudinal e of 0.31 C/m² and d of 4.0 pC/N. That relaxation, and any run in PBEsol with phonons or Berry phases, count in this record's times, but not in its values.", "The remaining notes are on the crystal's structure and ground state.", "Without a U, the gap in r²SCAN of a compound with moments on an open d shell can be several times too narrow."]}, "run_times": {"this_property": ["r²SCAN finite-difference Γ-point phonons with their ground state (18 atoms, 96 k-points, spin-polarised): 7.7 min on 16 vCPUs (AMD EPYC).", "r²SCAN single point with Berry-phase polarisation, 8 runs (18 atoms, spin-polarised): from 10 s (175 k-points) to 93 s (324 k-points) on 16 vCPUs, summing to 5.1 min.", "r²SCAN single point with Berry-phase polarisation, 27 runs (18 atoms, spin-polarised): from 72 s (324 k-points) to 11 min (175 k-points) on 4 vCPUs, summing to 75 min.", "r²SCAN single point with Berry-phase polarisation, 2 runs (18 atoms, 324 k-points, spin-polarised): 4 to 5 s each on one H100 GPU.", "HSE06 single point (18 atoms, 36 k-points, spin-polarised): 47 s on 16 vCPUs (AMD EPYC).", "HSE06 DFPT permittivity and Born charges with their ground state (18 atoms, 36 k-points, further k-points of its own for the field's response, spin-polarised): 2.8 min on 32 vCPUs (AMD EPYC).", "PBEsol+U single point, 5 runs (18 atoms, spin-polarised): from 8 s (24 k-points, light settings) to 40 s (175 k-points) on 4 vCPUs, summing to 89 s.", "PBEsol+U search for the lowest filling of the orbitals, 2 runs (18 atoms, 12 k-points, spin-polarised, light settings): 6 to 56 s each on 4 vCPUs (Intel Xeon 6975P-C).", "PBEsol+U relaxation (18 atoms, 36 k-points, spin-polarised, 6 steps): 55 s on 4 vCPUs (Intel Xeon Platinum 8259CL).", "PBEsol+U single point with band energies, 2 runs (18 atoms, 175 k-points, spin-polarised): 39 s (bands at 29 k-points) and 1.8 min (bands at 80 k-points) on 4 vCPUs (Intel Xeon).", "PBEsol+U DFPT Γ-point phonons, permittivity and Born charges with their ground state (18 atoms, 96 k-points, further k-points of its own for the field's response, spin-polarised): 10 s on one H100 GPU.", "PBEsol+U single point with Berry-phase polarisation, 9 runs (18 atoms, 175 k-points, spin-polarised): 55 to 97 s each on 4 vCPUs, summing to 11 min.", "Together these used 11 vCPU-hours and 19 s of an H100."]}}